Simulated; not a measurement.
{"material": "amorphous SiO₂/largely crystalline HfO₂ with an oxide layer of Li, at 3.6×10¹⁴ cations/cm²", "family": "thinner and thicker dipole layers between amorphous silica and largely crystalline hafnia", "design": {"dopant": "Li", "codopant": null, "share": 50, "cations": 4}, "added_cations_1e14_per_cm2": {"Li": 3.63}, "method": "Learned potentials made this structure. NEP89 quenched the two films, and PET-MAD relaxed them, and then, with every mass set to 25 u, melted the middle of the stack at 5000 K, held it at 3200 K for 4.5 ps, cooled it to 1400 K in 9 ps and then to 100 K, and relaxed it. r²SCAN at 500 eV (PAW, Γ point, dipole correction) then relaxed it for up to 12 steps, towards 0.12 eV/Å. Atoms tagged 0 stayed where the potentials put them, and those tagged 2 moved as one body. The undoped stacks' and crystalline oxides' values were calculated beforehand in the DFT code, with the same PAW files. A threshold shift is the vacuum step of a blank, which is the same stack with a layer of HfO₂, less this stack's. The blank's layer has as many cations as this one. What HSE06 adds to the blank is taken from a blank with eight. No cell was tested for whether bonds still join the silica to the hafnia.", "check_against_measurements": "At this dose the method failed its check. With La, Al and Y, mean shifts from the blank were 0.165 V off, where predicting no shift gives 0.166, though the three came out in the measured order. From the stack with no layer, which wasn't the check's zero, they were 0.05 V off. The measured values were interpolated or scaled from other doses, and the other elements and quantities are unchecked at this one. No measured shift was compared for Li.", "limits": "There is no silicon channel, gate metal or fixed charge, and the layer was put at the interface by hand. The potentials have no explicit long-range electrostatics. PET-MAD's energies favour large dipoles more than r²SCAN's do, so it probably exaggerates differences between layers. The slab's free faces can set its gap. The melt's height is fixed by an assumed volume for each oxide, which the added thickness mostly repeats.", "note": "This is one small glass. Its step scatters from glass to glass by 0.6 to 1.2 V, depending on the layer, so only the mean of many is a prediction. A state's shares are as the DFT code divides it among the atoms, and another division would give other shares.", "zero_of_the_shifts": "The blank only adds HfO₂ to HfO₂, which should shift nothing, yet its vacuum step lies 0.21 ± 0.05 V from that of the stack with no layer, for an unknown cause. So the zero of these shifts is unsure by about that much, and those from the blank were mostly more negative than the measured ones.", "threshold_shift_of_all_cells_V": {"mean": -0.721, "standard_error": 0.085, "cells": 127, "mean_from_the_stack_with_no_layer": -0.509}, "r2SCAN": {"vacuum_step_hafnia_less_silica_eV": -1.066, "slab_gap_eV": 4.28, "highest_filled_state_shares": {"Si": 0.0, "O": 0.95, "Hf": 0.05, "Li": 0.0}, "lowest_empty_state_shares": {"Si": 0.02, "O": 0.43, "Hf": 0.53, "Li": 0.02}, "threshold_shift_V": -0.907, "largest_force_left_eV_per_angstrom": 0.102, "dopants": {"Li": {"effective_coordination_number": 2.92, "oxygen_bond_angstrom": 1.926, "share_of_its_oxygens_on_Si": 0.36, "share_of_its_oxygens_on_Hf": 1.0}}, "Si_O_Si_bridges": 41, "oxygens_on_one_Si": 14, "O_O_bonds": 0}, "structure_from_the_learned_potentials": {"cell_angstrom": [10.5, 10.5, 27.0], "elements": "Si O O O O O Si Si Si O O Si O O O O Si O Si O O Si Si O O O Si O O Si O O Si Si O Si O Si O O Si Si Si O O O O O Si O O O O O O O O O Si O O O Si O Si O Si O O O Si O Hf Hf Hf O O O O O O O O O O O O Hf Hf Hf O O Hf Hf Hf O Hf Hf O Hf Hf O O O O O Hf O O O Hf Hf O Hf O O O Hf O Hf O O O O O O O O Hf O O O O O O Hf Hf Hf O Hf O O O O O Li O Li Li Li", "tags": "111000101110100101011000000101000111100011001001010100101011011010010101222211222112211111121122212121211122111121112212211112222212212122211122111111", "positions_angstrom": [[0.474, 4.832, 10.337], [9.422, 4.874, 9.753], [4.414, 9.796, 10.13], [1.648, 9.165, 5.655], [3.771, 7.743, 5.277], [7.476, 1.032, 5.918], [2.051, 2.463, 11.705], [8.667, 5.42, 8.331], [4.796, 9.682, 15.468], [1.442, 0.954, 12.021], [5.51, 3.844, 11.119], [5.131, 8.196, 6.064], [1.786, 5.8, 13.624], [7.151, 5.95, 8.212], [3.136, 3.356, 7.221], [6.343, 6.41, 11.075], [9.757, 3.975, 6.309], [6.953, 4.66, 13.165], [4.71, 3.02, 7.193], [3.348, 2.375, 10.695], [1.669, 4.534, 9.257], [0.182, 9.459, 6.271], [2.316, 7.725, 5.974], [6.136, 0.165, 7.94], [9.752, 8.157, 5.934], [8.655, 4.036, 7.498], [6.038, 0.501, 6.381], [1.999, 9.433, 10.445], [9.465, 2.635, 5.504], [9.156, 3.428, 15.878], [4.958, 1.707, 6.255], [1.26, 6.576, 5.554], [10.224, 6.617, 6.119], [3.408, 8.747, 10.846], [0.818, 3.53, 11.344], [4.961, 2.54, 10.314], [5.408, 2.879, 15.52], [5.891, 5.716, 7.223], [1.317, 1.88, 8.522], [0.708, 3.971, 7.026], [5.852, 10.302, 9.557], [5.862, 5.159, 12.023], [0.189, 0.71, 8.681], [9.818, 6.382, 7.69], [8.74, 7.483, 10.708], [0.458, 9.828, 7.847], [9.933, 0.17, 5.555], [5.922, 1.207, 10.456], [9.016, 1.282, 6.272], [3.952, 5.754, 15.378], [6.062, 6.858, 6.048], [10.304, 0.344, 10.19], [9.345, 1.273, 7.892], [4.539, 5.926, 8.114], [3.572, 7.393, 9.97], [2.402, 7.455, 7.584], [9.482, 6.877, 13.177], [9.585, 5.311, 5.381], [0.818, 10.147, 11.246], [4.684, 5.567, 13.104], [4.741, 8.423, 7.635], [7.09, 8.372, 12.585], [10.012, 7.391, 11.715], [5.104, 2.772, 8.737], [7.184, 7.843, 11.072], [5.697, 9.625, 5.558], [1.774, 3.389, 8.091], [8.31, 2.124, 15.367], [5.662, 4.224, 6.623], [6.39, 9.715, 15.062], [3.788, 7.325, 8.391], [6.804, 9.037, 10.012], [4.408, 4.659, 21.283], [7.909, 9.912, 21.301], [6.158, 1.995, 20.186], [7.908, 0.88, 19.909], [3.154, 4.909, 17.869], [6.748, 6.654, 15.36], [6.16, 8.617, 21.67], [4.41, 3.406, 19.698], [7.912, 8.661, 19.716], [0.1, 8.902, 12.006], [0.683, 5.539, 16.691], [6.156, 5.806, 21.716], [6.155, 0.56, 21.722], [1.481, 7.688, 15.302], [2.681, 2.857, 13.147], [0.16, 6.091, 14.751], [4.431, 3.292, 17.453], [5.779, 4.896, 14.918], [2.648, 7.502, 18.028], [4.408, 0.879, 19.901], [7.841, 8.28, 14.391], [1.456, 3.828, 17.551], [4.408, 9.913, 21.298], [0.908, 0.88, 19.902], [0.908, 4.66, 21.288], [6.643, 1.197, 16.378], [4.411, 8.658, 19.714], [3.124, 7.185, 14.064], [7.907, 4.659, 21.286], [9.129, 7.207, 15.731], [2.658, 0.563, 21.719], [4.225, 8.179, 15.682], [6.152, 7.267, 18.012], [0.912, 1.04, 14.919], [2.66, 7.249, 20.195], [9.655, 3.367, 21.661], [8.146, 0.251, 17.152], [10.262, 2.764, 16.898], [2.676, 1.625, 14.707], [0.785, 7.776, 17.28], [9.661, 8.619, 21.672], [7.825, 6.356, 17.175], [4.886, 0.096, 16.814], [2.717, 2.235, 18.124], [7.909, 6.134, 19.903], [9.658, 1.998, 20.19], [5.635, 4.944, 17.092], [9.66, 7.25, 20.196], [2.66, 5.808, 21.716], [0.167, 9.626, 17.122], [9.475, 7.227, 18.133], [8.183, 4.487, 16.615], [2.698, 3.23, 15.906], [2.66, 3.367, 21.654], [0.904, 3.407, 19.704], [9.66, 0.562, 21.723], [2.658, 1.996, 20.184], [7.908, 3.407, 19.701], [0.571, 6.287, 11.096], [9.658, 5.807, 21.716], [0.91, 6.132, 19.902], [3.453, 8.319, 12.411], [0.909, 8.658, 19.714], [9.802, 0.416, 15.903], [0.908, 9.914, 21.297], [6.159, 7.25, 20.194], [6.157, 3.365, 21.655], [4.322, 6.566, 17.272], [6.044, 2.127, 18.025], [3.829, 0.012, 14.476], [4.41, 6.132, 19.897], [2.658, 8.62, 21.668], [9.087, 9.755, 14.543], [8.73, 4.224, 13.047], [9.807, 4.206, 14.591], [4.259, 10.052, 18.437], [8.764, 9.441, 18.251], [2.87, 4.41, 14.184]]}, "structure_after_r2SCAN": {"cell_angstrom": [10.5, 10.5, 27.0], "elements": "Si O O O O O Si Si Si O O Si O O O O Si O Si O O Si Si O O O Si O O Si O O Si Si O Si O Si O O Si Si Si O O O O O Si O O O O O O O O O Si O O O Si O Si O Si O O O Si O Hf Hf Hf O O O O O O O O O O O O Hf Hf Hf O O Hf Hf Hf O Hf Hf O Hf Hf O O O O O Hf O O O Hf Hf O Hf O O O Hf O Hf O O O O O O O O Hf O O O O O O Hf Hf Hf O Hf O O O O O Li O Li Li Li", "tags": "111000101110100101011000000101000111100011001001010100101011011010010101222211222112211111121122212121211122111121112212211112222212212122211122111111", "positions_angstrom": [[0.501, 4.896, 10.326], [9.442, 4.918, 9.756], [4.472, 9.93, 10.0], [1.648, 9.165, 5.655], [3.771, 7.743, 5.277], [7.476, 1.032, 5.918], [2.149, 2.606, 11.736], [8.667, 5.42, 8.331], [5.056, 10.257, 15.262], [1.519, 1.108, 12.0], [5.743, 3.924, 11.048], [5.131, 8.196, 6.064], [2.01, 6.313, 13.604], [7.151, 5.95, 8.212], [3.136, 3.356, 7.221], [6.502, 6.55, 11.019], [9.757, 3.975, 6.309], [7.245, 4.911, 13.081], [4.71, 3.02, 7.193], [3.467, 2.514, 10.747], [1.677, 4.558, 9.234], [0.182, 9.459, 6.271], [2.316, 7.725, 5.974], [6.136, 0.165, 7.94], [9.752, 8.157, 5.934], [8.655, 4.036, 7.498], [6.038, 0.501, 6.381], [2.081, 9.642, 10.336], [9.465, 2.635, 5.504], [9.457, 3.934, 15.858], [4.958, 1.707, 6.255], [1.26, 6.576, 5.554], [10.224, 6.617, 6.119], [3.472, 8.928, 10.749], [0.882, 3.636, 11.363], [5.074, 2.621, 10.327], [5.705, 3.428, 15.42], [5.891, 5.716, 7.223], [1.317, 1.88, 8.522], [0.708, 3.971, 7.026], [5.939, 10.4, 9.549], [6.099, 5.25, 11.943], [0.189, 0.71, 8.681], [9.818, 6.382, 7.69], [8.873, 7.664, 10.652], [0.458, 9.828, 7.847], [9.933, 0.17, 5.555], [6.031, 1.286, 10.471], [9.016, 1.282, 6.272], [4.274, 6.384, 15.243], [6.062, 6.858, 6.048], [10.319, 0.416, 10.205], [9.345, 1.273, 7.892], [4.539, 5.926, 8.114], [3.587, 7.506, 9.965], [2.402, 7.455, 7.584], [9.592, 7.183, 13.15], [9.585, 5.311, 5.381], [0.925, 10.304, 11.218], [4.905, 5.6, 13.003], [4.741, 8.423, 7.635], [7.23, 8.59, 12.528], [10.135, 7.54, 11.658], [5.104, 2.772, 8.737], [7.315, 7.99, 11.041], [5.697, 9.625, 5.558], [1.774, 3.389, 8.091], [8.62, 2.659, 15.236], [5.662, 4.224, 6.623], [6.667, 10.235, 14.969], [3.788, 7.325, 8.391], [6.891, 9.147, 9.978], [4.732, 5.31, 21.161], [8.232, 10.562, 21.179], [6.482, 2.645, 20.064], [8.232, 1.53, 19.787], [3.45, 5.518, 17.761], [7.022, 7.162, 15.24], [6.483, 9.268, 21.548], [4.733, 4.057, 19.576], [8.235, 9.311, 19.594], [0.302, 9.011, 11.966], [0.937, 6.12, 16.63], [6.48, 6.457, 21.594], [6.478, 1.211, 21.6], [1.648, 8.271, 15.215], [2.779, 3.116, 13.137], [0.359, 6.556, 14.686], [4.74, 3.892, 17.358], [6.055, 5.4, 14.792], [2.957, 8.113, 17.904], [4.732, 1.529, 19.779], [8.1, 8.737, 14.281], [1.77, 4.416, 17.432], [4.731, 10.564, 21.176], [1.231, 1.531, 19.78], [1.232, 5.311, 21.167], [6.909, 1.76, 16.235], [4.734, 9.309, 19.593], [3.25, 7.768, 14.101], [8.23, 5.309, 21.165], [9.379, 7.748, 15.653], [2.982, 1.214, 21.597], [4.461, 8.796, 15.619], [6.463, 7.874, 17.882], [1.325, 1.493, 15.056], [2.983, 7.9, 20.074], [9.978, 4.018, 21.54], [8.398, 0.782, 16.986], [10.536, 3.312, 16.909], [3.07, 2.102, 14.8], [1.061, 8.311, 17.207], [9.985, 9.27, 21.55], [8.097, 6.889, 17.093], [5.002, 0.81, 16.528], [3.039, 2.83, 18.013], [8.232, 6.785, 19.781], [9.981, 2.648, 20.068], [5.935, 5.529, 16.986], [9.983, 7.901, 20.075], [2.984, 6.458, 21.594], [0.34, 10.121, 17.013], [9.752, 7.787, 18.03], [8.465, 5.017, 16.518], [3.036, 3.838, 15.814], [2.983, 4.018, 21.532], [1.227, 4.058, 19.582], [9.983, 1.213, 21.601], [2.982, 2.647, 20.063], [8.231, 4.058, 19.579], [0.618, 6.357, 11.068], [9.982, 6.458, 21.594], [1.233, 6.782, 19.78], [3.587, 8.648, 12.331], [1.232, 9.308, 19.593], [10.056, 0.879, 15.738], [1.232, 10.564, 21.175], [6.482, 7.9, 20.073], [6.48, 4.016, 21.534], [4.628, 7.164, 17.162], [6.342, 2.668, 17.9], [4.134, 0.492, 14.163], [4.733, 6.783, 19.776], [2.982, 9.27, 21.547], [9.366, 10.245, 14.343], [8.935, 4.127, 13.159], [10.152, 4.642, 14.56], [4.584, 10.738, 18.282], [9.072, 9.963, 18.06], [3.187, 4.872, 13.798]]}, "run_times": ["melt and quench of 2 cells with the learned potential PET-MAD, 64 runs (150 atoms): 2,123 to 4,184 s each on 4 vCPUs (AMD EPYC, Intel Xeon).", "r²SCAN relaxation, 127 runs (150 atoms): 63 to 584 s each on 16 vCPUs (AMD EPYC, Intel Xeon).", "HSE06 single point, 4 runs (150 atoms): 293 to 664 s each on 16 vCPUs (AMD EPYC)."]}